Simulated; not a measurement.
{"formula": "CuSeO3", "space_group": "C2/m", "property": "orbital make-up of the electronic states", "method": {"name": "r²SCAN+U+rVV10 (U = 3 eV on Cu), with Löwdin's projections of the states", "program": "our DFT code", "known_error": "In our tests on eleven compounds of Cr to Ni, VASP's U, which acts on other orbitals than our DFT code's, gave the d states 1 to 9 points more of the valence edge, in one made the lowest empty state another band's, and moved the d states' centre up by up to 0.4 eV and the anion's p down by up to 0.6 in the five where those were compared, while another choice of orbitals often changes a share by 10 to 60% of itself."}, "notes": ["Our DFT code projects the states on free atoms' orbitals, made orthogonal by Löwdin's method, and our own script averages over energy, so counts and shares are approximate.", "A shell's centre is the mean energy of the middle 80% of its filled states, over all its element's atoms, and its marks are the means around their 10% and 90% points. Its count includes its share of the bonds, so a formally empty shell has one too.", "What a shell has below the lowest energy that is counted, as in the 2s bands of N, O and F, is left out, so its count can be short.", "Energies are from the valence-band top, and states are counted down to −12 eV. A shell may have gaps between its marks, so its centre is a mean and needn't be a level. Weight in a distant band can pull a mark far out, and the centre too.", "The U lowers the filled states of the shell that it acts on and raises the empty ones, so these figures depend on its size.", "The shares of the highest filled and the lowest empty state are means over any states that are degenerate with them. Those within 0.3 eV can differ, since a flatter band nearby can outweigh that state.", "The rest of the states lies in shells that aren't named, such as most elements' outer s, or in no orbital, as between the atoms. Most metals' empty p shells aren't projected on, so their neighbours' counts and shares take in part of that weight.", "These states are calculated without spin–orbit coupling, which would split Se 4p.", "The remaining notes are on the crystal's structure and ground state.", "In our tests on ten oxides and oxychlorides of divalent Cu, the gap in r²SCAN with a U missed measured ones by 0.4 eV on average, and was from 1.0 too narrow to 0.4 too wide.", "r²SCAN+U+rVV10 can choose the wrong magnetic order, or give one to a crystal that really has none."], "caution": "The crystal's structure or ground state is in some doubt; see the notes after the results.", "values": {"filled_shells": {"Cu 3d": {"electrons_per_atom": 9.2, "centre_eV": -3.55, "lower_mark_eV": -5.7, "upper_mark_eV": -1.5}, "Se 4p": {"electrons_per_atom": 2.1, "centre_eV": -5.21, "lower_mark_eV": -7.3, "upper_mark_eV": -1.7}, "O 2p": {"electrons_per_atom": 5.0, "centre_eV": -3.31, "lower_mark_eV": -7.3, "upper_mark_eV": -1.0}}, "shares_within_0.3_eV_of_the_valence_band_top_percent": {"O 2p": 65, "Cu 3d": 17, "Se 4p": 9, "the rest": 10}, "shares_within_0.3_eV_of_the_conduction_band_bottom_percent": {"Cu 3d": 63, "O 2p": 22, "Se 4p": 8, "the rest": 8}, "shares_of_the_highest_filled_state_percent": {"O 2p": 62, "Cu 3d": 17, "Se 4p": 9, "the rest": 11}, "shares_of_the_lowest_empty_state_percent": {"Cu 3d": 61, "O 2p": 18, "Se 4p": 10, "the rest": 11}}, "structure": {"cell": {"a": 5.215, "b": 8.205, "c": 6.51, "beta": 106.08}, "sites": [["Cu", "4g", 0, 0.1796, 0], ["Se", "4i", 0.3309, 0, 0.6905], ["O", "4i", 0.0913, 0, 0.8314], ["O", "8j", 0.029, 0.3381, 0.7884]], "relaxed_in": "r²SCAN+U+rVV10 (U = 3 eV on Cu)", "starting_structure": "a calculated one from the Alexandria database"}, "ground_state": {"method": "r²SCAN+U+rVV10", "program": "our DFT code", "energy_above_hull_meV_per_atom": 39, "magnetic_order": "antiferromagnetic"}, "notes_on_the_results": {"notes": ["The remaining notes are on the crystal's structure and ground state.", "The crystal lies 39 meV per atom above another structure of this formula, one from the Materials Project in space group Pbca.", "The electrons with a U may settle in several states, and this is the lowest that a search found in this cell."]}, "run_times": {"this_property": ["Our DFT code, r²SCAN+U+rVV10 single point with density of states (20 atoms, 80 k-points, 704-point k-mesh for the density of states, spin-polarised): 2.7 min on 16 vCPUs (Intel Xeon)."]}}